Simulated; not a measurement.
{"formula": "Mg2Au5Zn", "space_group": "Pbam", "property": "Bader charges", "method": {"name": "r²SCAN, with Bader's analysis of the density", "program": "our DFT code", "known_error": "In our tests on over 100 crystals, our DFT code's and VASP's mean charges of an element differed by 0.01 e in the median, and by about 0.3 e at most, in perchlorates, where our DFT code's match a calculation with all the electrons."}, "notes": ["Sites are numbered by element in the order of the structure's list, and are given only where an element's atoms differ by 0.05 e or more.", "A Bader charge is not an oxidation state: in a salt it's usually smaller, and in an alloy it also counts how the atoms share the space.", "Our own script averages the atoms' charges, and gives any maximum of the density on a bond between two like atoms of a non-metal or metalloid to those atoms.", "Electrons between the atoms, as in an electride, count as an atom's unless the density has a maximum there.", "The values leave out spin–orbit coupling."], "values": {"mean_charges_e": {"Mg": 1.64, "Au": -0.77, "Zn": 0.56}, "charges_of_unlike_sites_e": {"Au1": -0.77, "Au2": -0.81, "Au3": -0.73}, "mean_basin_volumes_Å3": {"Mg": 5.5, "Au": 22.5, "Zn": 11.9}}, "structure": {"cell": {"a": 5.653, "b": 11.246, "c": 4.259}, "sites": [["Mg", "4g", 0.192, 0.1392, 0], ["Au", "2b", 0, 0, 0.5], ["Au", "4g", 0.1934, 0.3954, 0], ["Au", "4h", 0.0508, 0.7423, 0.5], ["Zn", "2d", 0, 0.5, 0.5]], "relaxed_in": "r²SCAN", "starting_structure": "a calculated one from the Alexandria database"}, "ground_state": {"method": "r²SCAN", "program": "our DFT code", "energy_above_hull_meV_per_atom": 5, "magnetic_order": "none"}, "run_times": {"this_property": ["Our DFT code, r²SCAN single point with Bader charges (16 atoms, 378 k-points): 20 s on 16 vCPUs (AMD EPYC)."]}}